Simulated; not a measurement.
{"formula": "Na2Ba2UO2S4", "space_group": "P-1", "property": "vacancy", "of": {"defect": "S vacancy", "site": ["S", "2i", 0.319, 0.6576, 0.8196], "charge": 0}, "method": {"name": "r²SCAN supercell, relaxed in a fixed cell", "program": "dft", "known_error": "In 25 pure metals the vacancy's energy was 0.3 eV from the measured one on average and up to 1.1 eV off, and five vacancies other than O's in compounds with a gap were 0.2 to 1.1 eV too low; no alloy or metallic compound was checked, and of magnetic compounds only two oxides, whose O vacancies were 0.3 and 0.9 eV too high."}, "notes": ["It is in a supercell of 66 atoms that repeats every 11.3 Å.", "In the compound the chemical potential of S is at most its element's, and wherever it is lower, the vacancy costs less by as much.", "Only the neutral defect was calculated, though in a crystal with a gap a charged one may cost less.", "An element's sites are numbered in the order in which the structure lists them.", "The values leave out spin–orbit coupling.", "The remaining notes are on the crystal's structure and ground state.", "The gap in r²SCAN is typically 20 to 30% too narrow, by our tests."], "caution": "Some of these results are doubtful; see the notes after them.", "values": {"formation_energy_with_its_atom_put_in_its_element_eV": 2.15, "the_same_with_no_atom_moved_eV": 3.33, "element_as": "orthorhombic S₈ (space group Fddd)", "change_of_net_moment_muB": 2.0}, "structure": {"cell": {"a": 6.394, "b": 6.744, "c": 6.793, "alpha": 81.21, "beta": 67.13, "gamma": 72.77}, "sites": [["Na", "2i", 0.1291, 0.4063, 0.2104], ["Ba", "2i", 0.4187, 0.8095, 0.3247], ["U", "1a", 0, 0, 0], ["O", "2i", 0.2353, 0.0845, 0.0445], ["S", "2i", 0.1016, 0.1988, 0.6177], ["S", "2i", 0.319, 0.6576, 0.8196]], "relaxed_in": "r²SCAN", "starting_structure": "a measured one from the Crystallography Open Database"}, "ground_state": {"method": "r²SCAN", "program": "dft", "energy_above_hull_meV_per_atom": 0, "magnetic_order": "none"}, "notes_on_the_results": {"notes": ["Those differ slightly, which adds to the error of any difference between the runs, and can by itself fail a check.", "Of the sites that DFT relaxed, the cheapest is S2.", "Relaxing moves the nearest atoms: 1 U by 0.10 Å outwards; 2 Na by 0.21 to 0.55 Å outwards; 1 Ba by 0.15 Å outwards. The distances that shorten by 0.4 Å or more, to under 3.6 Å, are 2 Na–S from 3.35 to 2.90 Å.", "The largest moments of single atoms, up to 0.8 μB, are on 1 uranium at 2.7 Å and 1 uranium at 5.6 Å from the empty site. No start put an electron on a chosen atom, so other placements may be lower. The crystal's gap in r²SCAN is 1.43 eV, and the vacancy leaves 2.0 electrons in it, about 1.1 eV above the valence band. In so small a cell, the vacancy's energy can lie 0.5 eV from a lone one's.", "A learned potential (PET-OMat) gave DFT its first guesses, and found no other low minimum by pushing the atoms around this vacancy. From the undistorted crystal, DFT reached the same energy. Also relaxed: S1, 0.49 eV higher (its largest move is S's 0.44 Å and its highest filled level lies about 1.2 eV above the valence band)."]}, "run_times": {"this_property": ["The learned potential PET-OMat, relaxations of a supercell with a vacancy (65 atoms, 2 defect positions): 1.7 min on 16 vCPUs (AMD EPYC).", "r²SCAN relaxation in a fixed cell, 7 runs (4 k-points): from 27 s (65 atoms, 7 steps) to 4.6 min (65 atoms, spin-polarised, 14 steps) on 16 vCPUs (AMD EPYC), summing to 10 min.", "r²SCAN single point, 12 runs (65 atoms, 4 k-points, spin-polarised): 2.9 to 23 min each on 16 vCPUs, summing to 1.8 h.", "r²SCAN single point, 2 runs (11 atoms): 11 s (24 k-points) and 17 s (72 k-points) on 4 vCPUs (AMD EPYC).", "r²SCAN single point, 4 runs: from 39 s (66 atoms, 12 k-points) to 1.8 min (65 atoms, 12 k-points, spin-polarised) on 16 vCPUs (AMD EPYC), summing to 4.0 min.", "r²SCAN relaxation in a fixed cell, 2 runs (65 atoms, 4 k-points, spin-polarised, 8 steps): 13 to 16 min each on 16 vCPUs (AMD EPYC).", "Together these used 40 vCPU-hours.", "Its runs, timed or not, include those on the perfect crystal, but not any shared ones behind its element's energy."]}}